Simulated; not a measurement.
{"series": "insertion in a surface bond, as the reaction changes (crystal: InN; face: (000-1); cover of the other sites: H; at a surface N atom, with one top atom in four uncovered)", "what_changes": "the reaction", "about": "These values are gathered from the members' own records, and the series may have further members that aren't given here. A pair of members is compared in the methods that have both. The methods disagree on it if two put it in opposite orders, each by more than any stated margin, and it's otherwise too close to tell if one is within that margin. Signs are counted likewise. A percentage is null where the mean size is within the margin. Agreement between methods doesn't show that they're right.", "quantities": [{"quantity": "the barrier from the lowest earlier minimum on the surface to the saddle, in eV"}, {"quantity": "the largest rise on the whole way from the reactants to the products, any desorption included, in eV"}, {"quantity": "the saddle's energy from the gas, in eV"}, {"quantity": "the adsorption energy, in eV", "methods_and_checks": ["Plane-wave PAW DFT on slabs in the DFT code, with no zero-point terms. A learned potential proposed the structures, r²SCAN+rVV10 converged them, and any other method is a single point on those. This sort of step hasn't been checked against measurements. Where 17 of our saddles' energies from the gas were set against experiments, mostly for small molecules on silicon and metals, r²SCAN+rVV10 was off by 0.38 eV on average (70% of their mean size), and too low in 16. On the same structures the error was 0.30 eV (55%) in rev-vdW-DF2, 0.28 eV (51%) in RPBE. RPBE has no dispersion term, so can put a state that dispersion binds, as it does a large adsorbed molecule, far too high. The methods' agreement is therefore also counted without it."], "members": [{"member": "AlCH₃(g) + H* → AlH(CH₃)*", "note": "In its adsorbed state a bond of the surface's own has already changed.", "r²SCAN+rVV10": -2.81, "HSE06-D3(BJ)": -2.7, "rev-vdW-DF2": -2.57, "RPBE": -2.19}, {"member": "GaCH₃(g) + H* → GaH(CH₃)*", "r²SCAN+rVV10": -1.65, "HSE06-D3(BJ)": -1.63, "rev-vdW-DF2": -1.39, "RPBE": -0.73}, {"member": "GaCl(g) + H* → GaHCl*", "r²SCAN+rVV10": -1.81, "HSE06-D3(BJ)": -1.88, "rev-vdW-DF2": -1.48, "RPBE": -0.83}, {"member": "GaH(g) + H* → GaH₂*", "r²SCAN+rVV10": -1.72, "HSE06-D3(BJ)": -1.72, "rev-vdW-DF2": -1.41, "RPBE": -0.9}, {"member": "InCH₃(g) + H* → InH(CH₃)*", "r²SCAN+rVV10": -1.49, "HSE06-D3(BJ)": -1.52, "rev-vdW-DF2": -1.25, "RPBE": -0.56}, {"member": "SiH₂(g) + H* → SiH₃*", "note": "Its own record lists a doubt. In its adsorbed state a bond of the surface's own has already changed.", "r²SCAN+rVV10": -3.71, "HSE06-D3(BJ)": -3.72, "rev-vdW-DF2": -3.48, "RPBE": -3.07}], "agreement": {"margin": 0.03, "all methods but RPBE": {"on_each_member's_sign": {"agree": 6, "disagree": 0}, "on_each_pair's_order": {"agree": 14, "disagree": 0, "too_close_to_tell": 1}}, "all methods": {"on_each_member's_sign": {"agree": 6, "disagree": 0}, "on_each_pair's_order": {"agree": 13, "disagree": 1, "too_close_to_tell": 1}}, "HSE06-D3(BJ) against r²SCAN+rVV10": {"on_each_member's_sign": {"agree": 6, "disagree": 0}, "on_each_pair's_order": {"agree": 15, "disagree": 0}, "mean_difference": 0.00333, "mean_absolute_difference_as_percent_of_the_mean_size": 1.8, "mean_absolute_difference_in_changes_between_members_as_percent_of_their_mean_size": 7.2}, "rev-vdW-DF2 against r²SCAN+rVV10": {"on_each_member's_sign": {"agree": 6, "disagree": 0}, "on_each_pair's_order": {"agree": 14, "disagree": 0, "too_close_to_tell": 1}, "mean_difference": 0.268, "mean_absolute_difference_as_percent_of_the_mean_size": 12.2, "mean_absolute_difference_in_changes_between_members_as_percent_of_their_mean_size": 5.0}, "RPBE against r²SCAN+rVV10": {"on_each_member's_sign": {"agree": 6, "disagree": 0}, "on_each_pair's_order": {"agree": 14, "disagree": 1}, "mean_difference": 0.818, "mean_absolute_difference_as_percent_of_the_mean_size": 37.2, "mean_absolute_difference_in_changes_between_members_as_percent_of_their_mean_size": 18.9}}}, {"quantity": "the reaction energy, in eV", "methods_and_checks": ["Plane-wave PAW DFT on slabs in the DFT code, with no zero-point terms. A learned potential proposed the structures, r²SCAN+rVV10 converged them, and any other method is a single point on those. This sort of step hasn't been checked against measurements. Where 17 of our saddles' energies from the gas were set against experiments, mostly for small molecules on silicon and metals, r²SCAN+rVV10 was off by 0.38 eV on average (70% of their mean size), and too low in 16. On the same structures the error was 0.30 eV (55%) in rev-vdW-DF2, 0.28 eV (51%) in RPBE. RPBE has no dispersion term, so can put a state that dispersion binds, as it does a large adsorbed molecule, far too high. The methods' agreement is therefore also counted without it."], "members": [{"member": "AlCH₃(g) + H* → AlH(CH₃)*", "r²SCAN+rVV10": -2.95, "HSE06-D3(BJ)": -2.81, "rev-vdW-DF2": -2.55, "RPBE": -1.99}, {"member": "GaCH₃(g) + H* → GaH(CH₃)*", "r²SCAN+rVV10": -1.51, "HSE06-D3(BJ)": -1.38, "rev-vdW-DF2": -1.09, "RPBE": -0.47}, {"member": "GaCl(g) + H* → GaHCl*", "r²SCAN+rVV10": -0.95, "HSE06-D3(BJ)": -0.87, "rev-vdW-DF2": -0.47, "RPBE": 0.11}, {"member": "GaH(g) + H* → GaH₂*", "r²SCAN+rVV10": -1.68, "HSE06-D3(BJ)": -1.52, "rev-vdW-DF2": -1.24, "RPBE": -0.76}, {"member": "InCH₃(g) + H* → InH(CH₃)*", "r²SCAN+rVV10": -0.92, "HSE06-D3(BJ)": -0.83, "rev-vdW-DF2": -0.55, "RPBE": 0.12}, {"member": "SiH₂(g) + H* → SiH₃*", "note": "Its own record lists a doubt.", "r²SCAN+rVV10": -3.32, "HSE06-D3(BJ)": -3.29, "rev-vdW-DF2": -2.99, "RPBE": -2.52}], "agreement": {"margin": 0.03, "all methods but RPBE": {"on_each_member's_sign": {"agree": 6, "disagree": 0}, "on_each_pair's_order": {"agree": 14, "disagree": 1}}, "all methods": {"on_each_member's_sign": {"agree": 4, "disagree": 2}, "on_each_pair's_order": {"agree": 14, "disagree": 1}}, "HSE06-D3(BJ) against r²SCAN+rVV10": {"on_each_member's_sign": {"agree": 6, "disagree": 0}, "on_each_pair's_order": {"agree": 14, "disagree": 0, "too_close_to_tell": 1}, "mean_difference": 0.105, "mean_absolute_difference_as_percent_of_the_mean_size": 5.6, "mean_absolute_difference_in_changes_between_members_as_percent_of_their_mean_size": 4.8}, "rev-vdW-DF2 against r²SCAN+rVV10": {"on_each_member's_sign": {"agree": 6, "disagree": 0}, "on_each_pair's_order": {"agree": 14, "disagree": 0, "too_close_to_tell": 1}, "mean_difference": 0.407, "mean_absolute_difference_as_percent_of_the_mean_size": 21.5, "mean_absolute_difference_in_changes_between_members_as_percent_of_their_mean_size": 5.4}, "RPBE against r²SCAN+rVV10": {"on_each_member's_sign": {"agree": 4, "disagree": 2}, "on_each_pair's_order": {"agree": 14, "disagree": 0, "too_close_to_tell": 1}, "mean_difference": 0.97, "mean_absolute_difference_as_percent_of_the_mean_size": 51.4, "mean_absolute_difference_in_changes_between_members_as_percent_of_their_mean_size": 9.6}}}]}